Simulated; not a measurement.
{"formula": "Ba5SrBi4", "space_group": "C2/m", "property": "plasma frequency and Fermi velocity", "method": {"name": "r²SCAN+rVV10", "program": "The DFT code and BoltzTraP2 26.3.1", "known_error": "In our tests on 28 metals, its plasma frequencies missed the measured ones by 13% in the median and were mostly too high, most of all in the magnets Fe and FeSn, at 1.7 and 2.6 times the measured."}, "notes": ["BoltzTraP2 interpolated the bands from 353 irreducible k-points. The sums over the Fermi surface are at 300 K, without spin–orbit coupling. The plasma frequency is Drude's, unscreened. All electrons are taken to have one mean free path λ, which isn't calculated. Correlations that make electrons heavier are left out."], "caution": "Some of these results are doubtful; see the notes after them.", "structure": {"cell": {"a": 18.2, "b": 5.764, "c": 8.634, "beta": 89.9}, "sites": [["Ba", "2a", 0, 0, 0], ["Ba", "4i", 0.3411, 0, 0.9857], ["Ba", "4i", 0.3414, 0, 0.5179], ["Sr", "2c", 0, 0, 0.5], ["Bi", "4i", 0.1852, 0, 0.2498], ["Bi", "4i", 0.485, 0, 0.2549]], "relaxed_in": "r²SCAN+rVV10", "starting_structure": "a calculated one from the Alexandria database"}, "values": {"plasma_frequency_eV": 0.51, "rms_fermi_velocity_1e5_m_per_s": 2.55, "resistivity_times_mean_free_path_1e-16_ohm_m2": 521, "lowest_plasma_frequency_eV": 0.33, "highest_plasma_frequency_eV": 0.73, "resistivity_times_mean_free_path_along_best_axis_1e-16_ohm_m2": 288, "resistivity_times_mean_free_path_along_worst_axis_1e-16_ohm_m2": null}, "ground_state": {"method": "r²SCAN+rVV10", "program": "dft", "energy_above_hull_meV_per_atom": 75, "magnetic_order": "none"}, "notes_on_the_results": {"notes": ["The plasma frequency is 0.73 eV along c, 0.38 along b and 0.33 along a, with a root mean square of 0.51. On their own k-mesh, these sums have 0.069 states per eV and atom at the Fermi level.", "The resistivity times λ is 288 × 10⁻¹⁶ Ω m² along c, 747 along b and 1100 along a, with a harmonic mean of 521. A product of over 999 isn't given as a value, since it is only rough, and the k-mesh's noise can make it far too low.", "In this method it has few carriers, whose number rests on a slight overlap of the bands, so these figures are only rough.", "The remaining notes are on the crystal's structure and ground state.", "The ground state's bands, in r²SCAN+rVV10, touch or overlap only slightly, and that functional can close a real gap.", "Spin–orbit coupling takes the ground state's density of states at the Fermi level from 0.07 to 0.09 per eV per atom."]}, "run_times": {"this_property": ["r²SCAN+rVV10 single point with band energies, 5 runs (10 atoms, 120 k-points): from 13 s (bands at 50 k-points) to 39 s (bands at 320 k-points) on 16 vCPUs (AMD EPYC), summing to 2.3 min.", "BoltzTraP2, band interpolation and Boltzmann transport, 3 runs (10 atoms): from 2 s (2 bands, 50 irreducible k-points) to 3 s (3 bands, 353 irreducible k-points) on 4 vCPUs (AMD EPYC), summing to 7 s.", "Together these used 37 vCPU-minutes."]}}